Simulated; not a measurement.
{"formula": "YBi2O4At", "space_group": "P4/mmm", "property": "relaxed structure and formation energy", "method": {"name": "r²SCAN", "program": "dft", "known_error": "On oxides and halides in our tests, it missed measured formation enthalpies by 0.07 eV per atom and volumes by 1% on average."}, "notes": ["A learned potential took the relaxation's first steps, and DFT finished it. No distortion of lower symmetry was looked for, except any that an order of spins or orbitals brings, so the crystal may be unstable against one.", "The values with spin–orbit coupling rest on a further run, with no atom moved. All the others leave it out. In our tests on four compounds of Pb, formation energies lay 0.12 eV per atom below measured enthalpies on average without the coupling, and 0.03 below with it.", "The hull is built from a list of measured and predicted phases of these elements, in the same method. Most of those were relaxed by a learned potential and then loosely by DFT, which in a few left the potential's cell as it was.", "Our list of phases has no other structure of this formula, so none was compared.", "Nearly all the compounds of At from which the hull is built are copies of like elements' compounds, so a missing competing phase is likelier than usual.", "Spin–orbit coupling, left out unless a result names it, is strong in At. In our r²SCAN tests it raised four astatides' formation energies by 0.2 eV per At atom, lowered KAtF₄'s by as much, and narrowed the astatides' gaps by up to 0.9 eV.", "Astatine has no stable isotope, so this crystal is radioactive.", "Its two gaps alone don't show whether spin–orbit coupling has inverted the bands.", "With spin–orbit coupling a gap in r²SCAN is usually too narrow, unless the bands are inverted, so it needn't be nearer the real one than the gap without."], "values": {"formation_energy_eV_per_atom": -2.041, "energy_above_hull_meV_per_atom": 0, "band_gap_eV": 0.91, "gap_is_direct": false, "least_direct_gap_eV": 1.5, "density_g_per_cm3": 8.56, "volume_Å3_per_atom": 18.95, "magnetic_order": "none", "formation_energy_with_spin_orbit_eV_per_atom": -1.911, "band_gap_with_spin_orbit_eV": 0.38, "least_direct_gap_with_spin_orbit_eV": 0.38, "dimensions_of_bonding": 3, "is_polar": false, "nearest_neighbours_Å": {"Bi–O": 2.24, "Y–O": 2.39, "Bi–At": 3.71}, "neighbours": {"Y": "8 O at 2.39 Å [YO₈ cube]", "Bi": "4 O at 2.24 Å, 4 Y at 3.71 Å and 4 At at 3.71 Å", "O": "2 Bi at 2.24 Å and 2 Y at 2.39 Å", "At": "8 Bi at 3.71 Å"}, "shortest_distances_of_other_pairs_Å": {"Y–Y": 3.92, "Bi–Bi": 3.92}, "lowest_mixture_of_other_formulas": [{"formula": "Bi4O5At2", "space_group": "P2_1", "share_of_atoms": 0.688, "formation_energy_eV_per_atom": -1.138, "structure_is_by_analogy": true}, {"formula": "Y2O3", "space_group": "Ia-3", "share_of_atoms": 0.312, "formation_energy_eV_per_atom": -3.871, "structure_is_from": "the Materials Project"}], "energy_above_that_mixture_meV_per_atom": -49}, "structure": {"cell": {"a": 3.924, "c": 9.844}, "sites": [["Y", "1a", 0, 0, 0], ["Bi", "2h", 0.5, 0.5, 0.2496], ["O", "4i", 0, 0.5, 0.1392], ["At", "1b", 0, 0, 0.5]], "relaxed_in": "r²SCAN", "before_relaxation": {"source": "a guess, made by putting other elements into another crystal's structure, with its cell estimated from like compounds, by learned potentials and a fit to DFT's volumes", "space_group": "P4/mmm", "cell": {"a": 3.955, "c": 9.777}, "sites": [["Y", "1a", 0, 0, 0], ["Bi", "2h", 0.5, 0.5, 0.2498], ["O", "4i", 0, 0.5, 0.1401], ["At", "1b", 0, 0, 0.5]]}}, "notes_on_the_results": {"notes": ["Through its 8 O, Y shares edges with 4 Y and 8 Bi. Through its 4 O, Bi shares edges with 4 Y, and corners with 4 Bi (Bi–O–Bi 122°). That count leaves out At.", "The formation energy is relative to hcp Y (ferromagnetic in r²SCAN, unlike the real metal; the moments lower that metal by about 40 meV per Y atom), rhombohedral Bi, O₂ molecules and solid At₂ (a calculated form, as the solid has never been made).", "The relaxed crystal is itself among the listed phases, one built by analogy with a form of YBi₂O₄I.", "No moments survive from a start with parallel spins.", "The band gap is indirect, from X to Γ. The least direct gap lies at Γ.", "At its size, the gap in r²SCAN is typically 20 to 40% too narrow, by our tests, and can be under half the real one."]}, "run_times": {"relaxation_and_ground_state": ["The learned potential PET-MAD, first guess at the structure, which DFT may not use (8 atoms): 6 s on 4 vCPUs (AMD EPYC).", "r²SCAN single point, 3 runs (8 atoms): from 6 s (100 k-points) to 13 s (64 k-points, spin-polarised) on 4 vCPUs (AMD EPYC), summing to 28 s.", "r²SCAN relaxation, 2 runs (8 atoms): 39 s (256 k-points, 5 steps) and 48 s (128 k-points, 8 steps) on 4 vCPUs.", "r²SCAN single point with band energies, 3 runs (8 atoms, 144 k-points): from 6 s (bands at 10 k-points) to 16 s (bands at 102 k-points) on 4 vCPUs, summing to 32 s.", "r²SCAN+SOC single point with band energies (8 atoms, 100 k-points, bands at 11 k-points): 40 s on 4 vCPUs (AMD EPYC).", "r²SCAN+SOC single point with band energies (8 atoms, 100 k-points, with a search for the band edges over many further k-points): 48 s on 16 vCPUs (Intel Xeon).", "Together these used 26 vCPU-minutes."]}}